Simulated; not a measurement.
{"defect": "interstitial H", "place": "3.2 Å into the amorphous In₂O₃ from interface 1, amorphous In₂O₃ under amorphous HfO₂", "stack": "amorphous HfO₂ on amorphous In₂O₃", "series": ["interstitial H in a stack of amorphous HfO₂ on amorphous In₂O₃, by its depth at interface 1, amorphous In₂O₃ under amorphous HfO₂"], "model": "The clean cell has 250 atoms and is 11.0 × 11.0 Å in the plane. It repeats 14 Å of amorphous In₂O₃ and 12 Å of amorphous HfO₂, with no vacuum. The periodic stack has 14 Å of amorphous In₂O₃ and 12 Å of amorphous HfO₂, with two abrupt interfaces and no hydrogen. Both glasses were melted and quenched together, with walls to keep their cations from mixing, on the learned potential NEP89, and then annealed on the learned potential PET-MAD, while a restraint kept the layers from polarising along the normal. This one was chosen from 8 that r²SCAN relaxed, by their energies, gaps, built-in fields and odd coordinations. r²SCAN aged it by keeping whichever of 420 local disturbances lowered it without ordering the glass further, and relaxed its atoms and its period at a fixed area. It is one model of many possible local structures.", "method": "Plane-wave PAW DFT in our DFT code, with waves that fade out about a cutoff of 510 eV and end at 561, the one k-point (¼, ¼, ¼) and 0.01 eV of Gaussian smearing. The meta-GGA r²SCAN and the screened hybrid HSE06 each relaxed all the atoms, at a fixed lattice. The learned potential PET-MAD, which knows no charge, relaxed 70 starts near this site and proposed 26 forms. Rough neutral single points, and then the relaxed states' orbitals, suggested which charges could be stable with the Fermi level between about -0.3 and 2.3 eV on HSE06's scale below. No charge past ±4 was tried, nor past ±2 in a cell that differs from the clean one only by an O atom or an added H. r²SCAN relaxed the likeliest forms, and some that were built by rule, with the charge +1, 0 or −1. In each charge that it held, it also relaxed any new form among the lowest two that another learned potential found from those forms and 32 or more distortions. That search had two rounds, whose starts and forms are counted together, repeats included. The second had more and other distortions, and handed up to twice as many forms to r²SCAN. HSE06 relaxed the lowest of them and further starts, with the charge +1, 0 or −1. Each charge's lowest state was then solved again, in every functional, with a free spin and a search for lower electronic states. A charge counts only if it stays at the defect. Its periodic images are removed by this study's own solution of Komsa and Pasquarello's model, with a Gaussian charge and a fitted dipole between layers of calculated permittivity, lined up at the far atoms. As a check, HSE06 relaxed each state again in a cell of twice the area, without that search. A layer's band edges are calculated apart, in the same functional on a k-mesh, and lined up by the potential at its inner atoms. They are the bulk material's, and lack a thin layer's confinement, though a monolayer's are those of the lone sheet. A crystal's have r²SCAN's shift from spin–orbit coupling, which nothing else has, and a glass's lie in the tails of its bands. No energy has vibrations or temperature.", "known_errors": "Against 10 measured levels of dangling bonds at Si and SiC under SiO₂, HSE06 was 0.58 eV off on average (28% of the gap). That failed our check, as it did no better between like cases than predicting no change. On Si its +1/0 levels were on average 0.31 eV too low (28%), and its 0/−1 levels 0.13 eV too high (12%). On SiC those of a C adatom over a second-layer C, which may not be the measured centre, were 2.01 eV too high (62%). Against 46 measured levels of main-group defects in bulk crystals, placed in the middle of such stacks' channels, HSE06 gave a value for 43, and was 0.13 eV off on average (7% of the gap). That missed our marks, but beat predicting no change between like cases. Against 24 measured levels of transition metals placed likewise, HSE06 was 0.18 eV off on average (13% of the gap). That passed our check. Against 9 measured levels in insulators, which are less surely assigned, HSE06 gave a value for 7, and was 0.54 eV off on average (8% of the insulator's calculated gap), mostly too low. That missed our marks, but beat predicting no change between like cases. Against 36 measured valence offsets at insulators, HSE06 was 0.73 eV off on average (36% of their size), mostly too low. That missed our marks, but beat predicting no change between like cases. HSE06's isotropic hyperfine couplings were a median of 22% from 9 measured ones. That missed our marks, but beat predicting no change between like cases. A 4×4 k-mesh moved r²SCAN's formation energies of seven defects by up to 0.03 eV (about 1%) in a stack on Si that is 12 Å wide, and a Si vacancy's by 0.18 eV (about 5%) in one of 11 Å. The search for forms had one round unless the method says two, and it can miss a lower one, above all in a glass. After one round, a harder search put some charge over 0.1 eV lower in r²SCAN in 18 of 70 random defects, by 0.55 eV on average (19% of those formation energies) and up to 1.3. After two, a third round did so in 8 of 50 others, by 0.47 eV on average (23% of those formation energies) and up to 1.0. A state with fewer than two unpaired electrons had our DFT code's light search for lower electronic states, and its standard one lowered none of 180 such states. In 139 defects, VASP's r²SCAN levels on the same structures differed by 0.02 eV on average (0.8% of the first layer's HSE06 gap).", "notes": ["In HSE06 these atoms have left their sites in the clean stack, by up to 1.9 Å: in charge 0, O115. The energies and levels of such a charge include that rearrangement.", "In a cell of twice the area, charge −1 relaxed to other bonds, which is part of its change there.", "At a level outside the gap of amorphous In₂O₃, one of the two charges would in time give its carrier to those bands. It stays at the defect here, since this thin cell's gap is wider or its own atoms hold it."], "conventions": "Edges, levels and orbitals count from each functional's own valence edge of amorphous In₂O₃, where that layer comes nearest to the defect. A formation energy has the Fermi level there, and exchanges atoms with H₂ molecules. Atoms keep their numbers in the clean stack. The near atoms' places count from the defect's centre, with z across the layers. Each is at its periodic image nearest that, so a bond may cross the cell's edge. An IAO charge is an atom's charge in our DFT code's intrinsic atomic orbitals. A distortion includes any shift of whole layers against each other, which so small a cell can exaggerate.", "band_edges_eV": {"HSE06": {"amorphous In₂O₃": {"valence": 0.0, "conduction": 2.04}, "amorphous HfO₂": {"valence": -0.25, "conduction": 5.31}}, "HISS": {"amorphous In₂O₃": {"valence": 0.0, "conduction": 2.96}, "amorphous HfO₂": {"valence": -0.27, "conduction": 6.09}}, "TASK": {"amorphous In₂O₃": {"valence": 0.0, "conduction": 2.02}, "amorphous HfO₂": {"valence": -0.25, "conduction": 5.07}}, "r²SCAN": {"amorphous In₂O₃": {"valence": 0.0, "conduction": 1.12}, "amorphous HfO₂": {"valence": -0.24, "conduction": 4.21}}}, "lowest held charges as the Fermi level rises through the gap of amorphous In₂O₃": {"HSE06": ["+1"], "HISS": ["+1"], "TASK": ["+1"], "r²SCAN": ["+1"]}, "charge_transition_levels": [{"charges": "+1/0", "eV": {"HSE06": 6.6, "HISS": 7.38, "TASK": 6.03, "r²SCAN": 5.56}, "against amorphous In₂O₃": {"over the conduction edge": ["HSE06", "HISS", "TASK", "r²SCAN"]}, "in_HSE06": {"both_charges_can_be_the_lowest": false, "mass_weighted_distortion_angstrom_root_u": 17.4, "note": "The two charges differ in their bonds, so the distortion and any relaxation energy include that rebonding, which may have a barrier.", "from the edges of amorphous In₂O₃, eV": {"over_valence": 6.6, "under_conduction": -4.56}, "from the edges of amorphous HfO₂, eV": {"over_valence": 6.85, "under_conduction": -1.29}, "eV in a cell of twice the area": 6.63}}, {"charges": "+1/−1", "eV": {"HSE06": 3.58, "HISS": 4.08, "TASK": 3.01, "r²SCAN": 2.81}, "against amorphous In₂O₃": {"over the conduction edge": ["HSE06", "HISS", "TASK", "r²SCAN"]}, "in_HSE06": {"both_charges_can_be_the_lowest": true, "mass_weighted_distortion_angstrom_root_u": 16.3, "note": "The two charges differ in their bonds, so the distortion and any relaxation energy include that rebonding, which may have a barrier.", "from the edges of amorphous In₂O₃, eV": {"over_valence": 3.58, "under_conduction": -1.54}, "from the edges of amorphous HfO₂, eV": {"over_valence": 3.82, "under_conduction": 1.73}, "eV in a cell of twice the area": 3.59}}, {"charges": "0/−1", "eV": {"HSE06": 0.56, "HISS": 0.79, "TASK": -0.02, "r²SCAN": 0.06}, "against amorphous In₂O₃": {"in the gap": ["HSE06", "HISS", "r²SCAN"], "under the valence edge": ["TASK"]}, "in_HSE06": {"both_charges_can_be_the_lowest": false, "mass_weighted_distortion_angstrom_root_u": 20.9, "note": "The two charges differ in their bonds, so the distortion and any relaxation energy include that rebonding, which may have a barrier.", "from the edges of amorphous In₂O₃, eV": {"over_valence": 0.56, "under_conduction": 1.48}, "from the edges of amorphous HfO₂, eV": {"over_valence": 0.8, "under_conduction": 4.75}, "at the fixed atoms of charge 0": {"vertical_level_eV": 2.64, "relaxation_energy_eV": 2.08}, "at the fixed atoms of charge −1": {"vertical_level_eV": 0.24, "relaxation_energy_eV": 0.32}, "eV in a cell of twice the area": 0.55}}], "U = E(q+1) + E(q−1) − 2E(q), in eV, by q": {"0": {"HSE06": -6.04, "HISS": -6.58, "TASK": -6.05, "r²SCAN": -5.5}}, "charge_states": [{"charge": "+1", "formation_energy_eV": {"HSE06": -3.34, "HISS": -3.97, "r²SCAN": -2.47}, "in_HSE06": {"net_spin_moment_mu_B": 0, "atoms": [{"atom": "H251", "bonds_angstrom": {"O57": 0.973}, "iao_charge": 0.37}, {"atom": "In2", "bonds_angstrom": {"O54": 2.119, "O67": 2.122, "O223": 2.123, "O122": 2.268, "O73": 2.321, "O216": 2.364}, "iao_charge": 1.25, "iao_charge_in_the_clean_stack": 1.25}, {"atom": "O79", "bonds_angstrom": {"In8": 2.076, "In48": 2.155, "In4": 2.198}, "bond_angles_degrees": [105.6, 110.5, 118.7], "iao_charge": -0.81, "iao_charge_in_the_clean_stack": -0.79}, {"atom": "In13", "bonds_angstrom": {"O60": 2.057, "O185": 2.065, "O84": 2.077, "O56": 2.1, "O174": 2.21}, "iao_charge": 1.18, "iao_charge_in_the_clean_stack": 1.19}, {"atom": "O90", "bonds_angstrom": {"In38": 2.1, "In1": 2.12, "Hf146": 2.221}, "bond_angles_degrees": [104.6, 106.9, 107.1], "iao_charge": -0.83, "iao_charge_in_the_clean_stack": -0.81}], "new_bonds_angstrom": {"In2–O216": 2.36, "In13–O174": 2.21, "O57–H251": 0.97}, "broken_bonds_angstrom": {"In2–O79": 2.78, "In13–O90": 2.91}, "largest_move_of_a_host_atom_angstrom": {"within 5 Å": 0.25, "beyond": 0.54}, "included_correction_for_periodic_images_eV": 0.03, "near_atoms_angstrom": {"O115": [-0.54, -0.2, -0.34], "In1": [1.55, 0.84, 0.19], "In18": [-1.59, 0.58, 1.47], "In8": [-1.26, 1.34, -1.72], "O91": [0.37, 1.69, 1.87], "O57": [0.4, 2.41, -0.79], "H251": [-0.2, 2.65, -0.06], "In7": [-1.2, -2.23, -0.94], "O90": [2.27, -0.26, 1.85], "O112": [-2.0, 2.27, 0.35], "O70": [2.64, 0.17, -1.55], "O84": [-0.87, -2.72, 1.14], "O60": [-0.59, -0.38, 3.06], "O85": [0.29, -1.91, -2.55], "In13": [0.31, -2.21, 2.77], "O202": [-3.15, -0.79, 1.48], "O79": [-0.1, 1.1, -3.42], "In4": [1.49, -0.42, -3.41], "Hf146": [1.3, 0.68, 3.61], "O56": [1.64, -1.42, 4.19], "In38": [4.33, 0.13, 2.0], "O185": [1.31, -3.97, 2.37], "In48": [0.87, 2.95, -3.94], "O174": [-1.09, -3.63, 3.71], "O223": [-3.17, 0.48, -4.76], "In2": [-1.67, 1.7, -5.63], "O122": [0.52, 1.46, -6.15], "O67": [-0.66, 3.53, -5.25], "O54": [-1.64, -0.01, -6.88], "O73": [-3.53, 3.09, -5.54], "O216": [-1.66, 2.68, -7.78]}}, "change of HSE06's formation energy in a cell of twice the area, eV": 0.02, "higher_forms_without_the_electronic_search": {"HSE06": [{"eV_higher": 0.11, "net_spin_moment_mu_B": 0, "new_bonds_angstrom": {"In13–O174": 2.21, "In46–O220": 2.22, "O57–H251": 1.02}, "broken_bonds_angstrom": {"In12–O220": 2.75, "In13–O90": 2.9, "In46–O57": 3.05, "In46–O64": 2.55}}], "r²SCAN": [{"eV_higher": 0.14, "net_spin_moment_mu_B": 0, "new_bonds_angstrom": {"In13–O174": 2.31, "In46–O220": 2.26, "O57–H251": 1.03}, "broken_bonds_angstrom": {"In12–O220": 2.62, "In13–O90": 2.63, "In33–O184": 2.81, "In46–O57": 3.02, "In46–O64": 2.59}}, {"eV_higher": 0.4, "net_spin_moment_mu_B": 0, "new_bonds_angstrom": {"In2–O216": 2.42, "In13–O174": 2.46, "O112–H251": 1.04}, "broken_bonds_angstrom": {"In8–O112": 2.63}}, {"eV_higher": 0.49, "net_spin_moment_mu_B": 0, "new_bonds_angstrom": {"In13–O174": 2.28, "In29–O91": 2.5, "O91–H251": 1.01}, "broken_bonds_angstrom": {"In1–O91": 2.82, "In13–O90": 2.77}}, {"eV_higher": 0.58, "net_spin_moment_mu_B": 0, "new_bonds_angstrom": {"O91–H251": 0.98}, "broken_bonds_angstrom": {"In18–O91": 2.72}}, {"eV_higher": 0.64, "net_spin_moment_mu_B": 0, "new_bonds_angstrom": {"O87–H251": 1.0}, "broken_bonds_angstrom": {"In12–O87": 3.42}}, {"eV_higher": 4.49, "net_spin_moment_mu_B": 0, "new_bonds_angstrom": {"In1–H251": 1.82, "In8–H251": 2.13, "In11–O115": 2.19, "In13–O174": 2.3, "In20–O239": 2.39, "In33–O80": 2.45, "In46–O104": 2.33, "In46–O220": 2.35, "O57–O64": 1.49}, "broken_bonds_angstrom": {"In1–O57": 2.63, "In1–O115": 4.34, "In8–O239": 3.61, "In13–O90": 2.63, "In18–O115": 3.16, "In37–O80": 2.77, "In46–O57": 2.99, "In46–O64": 2.93, "In51–O127": 2.75}}]}}, {"charge": "0", "formation_energy_eV": {"HSE06": 3.26, "HISS": 3.4, "r²SCAN": 3.09}, "in_HSE06": {"net_spin_moment_mu_B": 1, "atoms": [{"atom": "H251", "bonds_angstrom": {"In1": 1.874}, "iao_charge": -0.21}, {"atom": "O64", "bonds_angstrom": {"In48": 2.191, "In15": 2.203, "In46": 2.281}, "bond_angles_degrees": [91.8, 126.9, 141.2], "iao_charge": -0.58, "iao_charge_in_the_clean_stack": -0.84}, {"atom": "O57", "bonds_angstrom": {"In8": 2.054, "In1": 2.158, "In46": 2.224}, "bond_angles_degrees": [101.5, 107.0, 148.6], "iao_charge": -0.73, "iao_charge_in_the_clean_stack": -0.85}, {"atom": "In1", "bonds_angstrom": {"H251": 1.874, "O90": 2.15, "O57": 2.158, "O225": 2.214, "O70": 2.232, "O91": 2.32}, "iao_charge": 1.08, "iao_charge_in_the_clean_stack": 1.2}, {"atom": "O115", "bonds_angstrom": {"In8": 2.094, "In7": 2.146, "In11": 2.19}, "bond_angles_degrees": [103.8, 110.8, 135.6], "iao_charge": -0.82, "iao_charge_in_the_clean_stack": -0.81}, {"atom": "In8", "bonds_angstrom": {"O57": 2.054, "O115": 2.094, "O79": 2.164, "O96": 2.191, "O112": 2.289}, "iao_charge": 1.2, "iao_charge_in_the_clean_stack": 1.21}, {"atom": "O239", "bonds_angstrom": {"In44": 2.098, "In5": 2.113, "In11": 2.164}, "bond_angles_degrees": [86.1, 121.7, 127.8], "iao_charge": -0.82, "iao_charge_in_the_clean_stack": -0.82}, {"atom": "In13", "bonds_angstrom": {"O60": 2.057, "O185": 2.059, "O84": 2.094, "O56": 2.123, "O174": 2.268}, "iao_charge": 1.19, "iao_charge_in_the_clean_stack": 1.19}], "new_bonds_angstrom": {"In1–H251": 1.87, "In11–O115": 2.19, "In13–O174": 2.27, "In33–O80": 2.4}, "broken_bonds_angstrom": {"In1–O115": 4.2, "In8–O239": 3.62, "In13–O90": 2.73, "In18–O115": 3.15, "In37–O80": 2.81}, "largest_move_of_a_host_atom_angstrom": {"within 5 Å": 1.89, "beyond": 0.73}, "hirshfeld_spins": {"O64": 0.59, "O57": 0.32}, "hyperfine_couplings_MHz": [{"atom": "O64", "isotope": "O-17", "isotropic": -66.3, "principal_values": [-262.3, 30.9, 32.5]}, {"atom": "In1", "isotope": "In-115", "isotropic": -173.9, "principal_values": [-189.7, -187.5, -144.5]}, {"atom": "O57", "isotope": "O-17", "isotropic": -69.0, "principal_values": [-183.6, -12.4, -10.9]}, {"atom": "H251", "isotope": "H-1", "isotropic": 62.4, "principal_values": [60.8, 61.3, 65.2]}], "included_correction_for_periodic_images_eV": -0.01, "near_atoms_angstrom": {"H251": [0.0, 0.0, 0.0], "In1": [1.59, 0.98, 0.2], "In18": [-1.59, 0.71, 1.54], "O115": [-2.08, -0.25, -1.42], "In8": [-1.16, 1.61, -1.67], "O91": [0.32, 1.82, 1.96], "O57": [0.55, 2.48, -0.94], "In7": [-1.41, -2.26, -1.1], "O84": [-0.81, -2.61, 0.98], "O90": [2.22, -0.19, 1.9], "O112": [-2.07, 2.27, 0.32], "O60": [-0.6, -0.31, 3.07], "O70": [2.76, 0.21, -1.53], "O85": [0.22, -1.9, -2.57], "In13": [0.38, -2.07, 2.62], "O202": [-3.07, -0.74, 1.52], "O79": [-0.1, 1.13, -3.49], "O225": [2.77, 2.8, 0.62], "In5": [-4.34, -1.13, -0.03], "O96": [-2.64, 3.1, -2.29], "O56": [1.62, -1.37, 4.2], "In46": [2.12, 4.04, -1.14], "O185": [1.32, -3.88, 2.33], "In11": [-3.76, -0.48, -2.81], "In44": [-3.95, 2.57, -0.68], "O64": [0.2, 4.14, -2.37], "O239": [-4.6, 0.63, -1.16], "In48": [1.06, 2.86, -3.93], "O174": [-1.08, -3.48, 3.63], "In15": [-1.67, 5.16, -1.83]}}, "change of HSE06's formation energy in a cell of twice the area, eV": 0.05}, {"charge": "−1", "formation_energy_eV": {"HSE06": 3.81, "HISS": 4.2, "r²SCAN": 3.15}, "in_HSE06": {"net_spin_moment_mu_B": 0, "atoms": [{"atom": "H251", "bonds_angstrom": {"In13": 1.765}, "iao_charge": -0.16}, {"atom": "In1", "bonds_angstrom": {"O57": 2.044, "O90": 2.12, "O91": 2.212, "O70": 2.236, "O225": 2.258}, "iao_charge": 1.19, "iao_charge_in_the_clean_stack": 1.2}, {"atom": "O115", "bonds_angstrom": {"In7": 2.095, "In8": 2.111, "In18": 2.156}, "bond_angles_degrees": [98.6, 119.8, 128.8], "iao_charge": -0.82, "iao_charge_in_the_clean_stack": -0.81}, {"atom": "In13", "bonds_angstrom": {"H251": 1.765, "O185": 2.088, "O60": 2.156, "O84": 2.161, "O56": 2.223}, "iao_charge": 0.99, "iao_charge_in_the_clean_stack": 1.19}, {"atom": "O90", "bonds_angstrom": {"In38": 2.048, "In1": 2.12, "Hf146": 2.178}, "bond_angles_degrees": [104.2, 112.7, 123.4], "iao_charge": -0.84, "iao_charge_in_the_clean_stack": -0.81}, {"atom": "In24", "bonds_angstrom": {"O107": 2.063, "O84": 2.1, "O202": 2.12, "O68": 2.158, "O174": 2.272}, "iao_charge": 1.21, "iao_charge_in_the_clean_stack": 1.22}, {"atom": "O61", "bonds_angstrom": {"In5": 2.112, "In12": 2.26, "In7": 2.26, "In51": 2.335}, "bond_angles_degrees": [92.5, 93.4, 101.3, 102.4, 122.1, 138.2], "iao_charge": -0.82, "iao_charge_in_the_clean_stack": -0.83}, {"atom": "In51", "bonds_angstrom": {"O111": 2.118, "O128": 2.153, "O109": 2.167, "O121": 2.188, "O61": 2.335, "O127": 2.454}, "iao_charge": 1.24, "iao_charge_in_the_clean_stack": 1.25}], "new_bonds_angstrom": {"In13–H251": 1.77, "In51–O61": 2.33}, "broken_bonds_angstrom": {"In1–O115": 2.94, "In13–O90": 2.68, "In24–O61": 3.17, "In51–O83": 2.86}, "largest_move_of_a_host_atom_angstrom": {"within 5 Å": 0.56, "beyond": 0.38}, "localised_orbitals": [{"eV": 0.55, "spin": "both", "filling": 1.0, "share_on_the_near_atoms": 0.77, "largest_shares": {"H251": 0.25, "O115": 0.15, "O90": 0.14, "O217": 0.07}}], "included_correction_for_periodic_images_eV": 0.04, "near_atoms_angstrom": {"O115": [-0.93, -0.33, -0.46], "H251": [1.05, -1.32, 0.49], "In1": [1.67, 0.87, 0.23], "In18": [-1.69, 0.43, 1.41], "In8": [-1.17, 1.41, -1.63], "O57": [0.65, 2.14, -1.01], "O91": [0.36, 1.61, 1.86], "In7": [-1.28, -2.33, -0.99], "In13": [0.61, -1.95, 2.09], "O112": [-2.07, 2.14, 0.31], "O60": [-0.64, -0.46, 3.01], "O70": [2.7, 0.09, -1.6], "O90": [2.51, -0.06, 1.94], "O85": [0.28, -1.98, -2.56], "O84": [-1.1, -2.89, 1.15], "O79": [-0.23, 1.07, -3.56], "O202": [-3.26, -1.0, 1.51], "Hf146": [1.29, 0.66, 3.59], "O225": [2.77, 2.8, 0.59], "In5": [-4.22, -1.36, -0.26], "O121": [-2.47, -2.23, -2.97], "O56": [1.58, -1.44, 4.02], "In24": [-2.71, -2.8, 2.49], "O61": [-3.31, -3.23, -0.59], "O185": [1.19, -3.93, 2.36], "In38": [4.56, 0.01, 1.94], "O68": [-2.97, -1.59, 4.26], "O174": [-1.25, -3.81, 3.9], "O128": [-5.22, -2.09, -2.13], "In51": [-4.01, -3.76, -2.75], "O107": [-4.11, -4.29, 2.21], "In12": [-4.16, -5.15, 0.26], "O127": [-2.24, -5.18, -3.69], "O111": [-3.93, 5.35, -1.8], "O109": [-5.15, -4.92, -4.19]}}, "change of HSE06's formation energy in a cell of twice the area, eV": 0.05, "higher_forms_without_the_electronic_search": {"r²SCAN": [{"eV_higher": 0.39, "net_spin_moment_mu_B": 0, "new_bonds_angstrom": {"In1–H251": 1.97, "In11–O115": 2.19, "In18–H251": 2.09, "In33–O80": 2.39}, "broken_bonds_angstrom": {"In1–O115": 4.14, "In8–O239": 3.71, "In18–O115": 3.05, "In37–O80": 2.8}}, {"eV_higher": 0.76, "net_spin_moment_mu_B": 0, "new_bonds_angstrom": {"In13–O174": 2.4, "In29–H251": 1.7, "Hf139–O250": 2.45}}]}}], "agreement_of_the_functionals": {"formation_energies_of_one_sign": "3 of 3"}, "run_times": ["r²SCAN relaxation in our DFT code, 29 runs (250 to 251 atoms): 114 to 1,553 s each on 16 vCPUs (AMD EPYC, Intel Xeon, Intel Xeon 6975P-C).", "search of the defect's forms with the learned potential PET-MAD, 2 runs (251 atoms): 492 to 547 s each on 16 vCPUs (AMD EPYC).", "r²SCAN single point with a search for lower states in our DFT code, 5 runs (250 to 251 atoms): 163 to 605 s each on 32 vCPUs (AMD EPYC, AMD EPYC 9755, Intel Xeon).", "r²SCAN rough single points on the proposed forms in our DFT code, 4 runs (251 atoms): 47 to 296 s each on 16 vCPUs (AMD EPYC, Intel Xeon).", "relaxations with a learned potential, and not DFT, 6 runs (251 atoms): 9 to 19 s each on one shared H100.", "HSE06 relaxation in our DFT code (250 atoms): 29 s on one H200.", "HSE06 single point with a search for lower states in our DFT code (250 atoms): 55 s on one H200.", "HSE06 relaxation in our DFT code, 5 runs (251 atoms): 382 to 2,827 s each on 32 vCPUs (AMD EPYC, Intel Xeon).", "HSE06 single point with a search for lower states in our DFT code, 3 runs (251 atoms): 1,517 to 2,332 s each on 32 vCPUs (AMD EPYC, Intel Xeon).", "HISS single point with a search for lower states in our DFT code, 3 runs (251 atoms): 78 to 82 s each on one H100.", "HISS single point with a search for lower states in our DFT code (250 atoms): 83 s on one H200.", "TASK single point with a search for lower states in our DFT code, 3 runs (251 atoms): 18 s each on one H100.", "TASK single point with a search for lower states in our DFT code (250 atoms): 154 s on 32 vCPUs (AMD EPYC).", "HSE06 single point with a search for lower states in our DFT code, 2 runs (251 atoms): 64 to 102 s each on one H100.", "r²SCAN relaxation in our DFT code (250 atoms): 20 s on one H100.", "HSE06 relaxation in our DFT code (500 atoms): 877 s on 60 vCPUs (Intel Xeon).", "HSE06 relaxation in our DFT code, 3 runs (501 atoms): 63 to 196 s each on one H100."]}